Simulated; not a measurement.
{"material": "amorphous SiO₂ on monolayer MoS₂", "family": "amorphous insulators on monolayer channels", "design": {"channel": "MoS2", "host": "Si", "guest": null, "share": 0.4, "nitrogen": 0}, "what": "one periodic stack of amorphous SiO₂ and monolayer MoS₂, with two interfaces", "formula": "Mo12H8O88S24Si42", "method": "A stack is periodic, with one perfect trigonal prismatic sheet of 12 formula units between the two faces of a film of the insulator. The film was melted and quenched alone by the learned potential PET-MAD, with every mass set to 25 u, and four hydrogens on each face, which extra anions balance (two H₂O in an oxide). Restraints kept it within 21 Å, the anions apart, and each hydrogen on an anion near its face. That potential, with D3's dispersion, laid the sheet on the film and set the stack's height. Then r²SCAN+rVV10 relaxed its atoms for up to about eight steps at Γ, and r²SCAN at one other k-point lined up the sheet and the film's middle by the potentials at their atoms. The insulator's edges are medians over 6 cells of the glass alone, which PET-MAD quenched and r²SCAN relaxed. They are from PBE0 with 1/ε∞ of exact exchange, in one snapshot of PET-MAD's zero-point and 300 K vibrations. The sheet is cut from the 2H crystal, as r²SCAN+rVV10 relaxes that. Its edges are the free sheet's in HSE06, each moved as spin–orbit coupling moves r²SCAN's. The code is our DFT code, but for the crystal, the spin–orbit shifts and the glass's ε∞, which are VASP's.", "check_against_measurements": {"summary": "This method failed its check, against 20 barriers for holes by photoemission on MoS₂ and WS₂ of one or more layers. A change of insulator was 1.31 eV off (root mean square), where 0.5 was allowed and predicting no change gives 1.28. The values were 1.0 eV off, and the worst, one each of TiO₂ and ZnO, 2.5 eV. Three changes of channel on silica were 0.95 eV off, against 0.57. Six conduction edges by internal photoemission were from 0.4 eV too low to 1.4 eV too high. These figures are from before hydrogen was tethered to the anions in the melt. The channel's gap, which the barrier for electrons subtracts, is unchecked, as are the density, the permittivity and the bonds.", "properties": {}}, "caveats": ["The barriers rest on the dipoles of the film's faces, which the potential and the assumed amount of hydrogen set, and the standard errors leave that out. The potential feels no long-range field, and nothing keeps a film unpolarised. So a stack's barriers are for the film's middle, between faces whose own can differ by 2 eV. An insulator that is grown on a sheet may meet it quite differently, and its screening of the sheet's gap isn't included.", "A stack has a gap if r²SCAN gives it over 0.3 eV at its one k-point. The others are averaged in, and the mean is unsound if they are the majority.", "By our own rule, a cell is partly crystallised if its cations' strongest Bragg peak is over half a perfect crystal's. Glassy ones have 0.15 to 0.4 of it, and some lie between.", "The hybrid's gaps of these glasses can miss those of real films by about 2 eV either way. Silica's is 9.9 eV against a measured 8.9 (Afanas'ev and Stesmans, 2000).", "The quick quench leaves defects in some films, such as molecules of water, or silicon with under four anions."], "against_photoemission": "In this design's mean, the insulator's conduction edge over the channel's valence edge is 1.62 eV above one group's measured value. In this design's estimate for four sheets, against channels of more than one layer, the insulator's conduction edge over the channel's valence edge is 1.18 eV above one group's measured value.", "this_stack": {"electron_barrier_ev": null, "hole_barrier_ev": 4.169, "r2scan_gap_at_one_k_point_ev": 2.136}, "mean_of_all_stacks": {"electron_barrier_ev": null, "hole_barrier_ev": 4.207, "percent_with_a_gap": 75.0}, "partly_crystallised": false, "strongest_bragg_peak_of_the_cations": 0.197, "closest_pair_across_without_hydrogen": {"atoms": "S–O", "angstrom": 3.05}, "hydrogens_on_no_anion": 0, "quench_ps": 13.8, "structure_from_learned_potential": {"lattice_angstrom": [[11.0, 0.0, 0.0], [-5.5, 9.526, 0.0], [0.0, 0.0, 27.998]], "sites_fractional": [["Mo", 0.1755, 0.6661, 0.0537], ["S", 0.842, 0.3322, 0.9985], ["S", 0.8425, 0.3327, 0.1094], ["Mo", 0.3437, 0.9996, 0.054], ["S", 0.0093, 0.6659, 0.9983], ["S", 0.0096, 0.6658, 0.1095], ["Mo", 0.1756, 0.1661, 0.0536], ["S", 0.8432, 0.8331, 0.998], ["S", 0.8412, 0.8321, 0.1091], ["Mo", 0.3427, 0.4989, 0.0533], ["S", 0.0086, 0.1649, 0.9982], ["S", 0.0091, 0.1654, 0.1093], ["Mo", 0.5087, 0.8327, 0.0536], ["S", 0.1755, 0.4995, 0.9983], ["S", 0.1762, 0.4993, 0.1089], ["Mo", 0.5095, 0.3324, 0.0533], ["S", 0.1775, 0.0002, 0.9994], ["S", 0.1769, 0.0005, 0.1091], ["Mo", 0.6765, 0.6665, 0.0533], ["S", 0.3422, 0.3322, 0.9977], ["S", 0.3424, 0.332, 0.1083], ["Mo", 0.8425, 0.9987, 0.0538], ["S", 0.5098, 0.6665, 0.9979], ["S", 0.5094, 0.6656, 0.1089], ["Mo", 0.6758, 0.166, 0.0541], ["S", 0.3419, 0.8326, 0.9982], ["S", 0.3417, 0.8325, 0.1091], ["Mo", 0.843, 0.4993, 0.0539], ["S", 0.51, 0.1655, 0.9982], ["S", 0.5095, 0.1668, 0.1094], ["Mo", 0.0088, 0.8321, 0.054], ["S", 0.6773, 0.5, 0.9979], ["S", 0.6757, 0.4999, 0.1089], ["Mo", 0.0085, 0.3316, 0.0537], ["S", 0.6762, 0.9999, 0.9984], ["S", 0.6759, 0.9994, 0.1094], ["O", 0.6787, 0.982, 0.5191], ["O", 0.8023, 0.6582, 0.6103], ["O", 0.2861, 0.9267, 0.2224], ["Si", 0.1891, 0.5843, 0.8194], ["O", 0.0948, 0.4252, 0.6384], ["Si", 0.8002, 0.6107, 0.4915], ["Si", 0.2531, 0.6992, 0.3322], ["O", 0.82, 0.7428, 0.7684], ["Si", 0.1877, 0.4278, 0.5929], ["Si", 0.9223, 0.4603, 0.7654], ["Si", 0.2842, 0.4435, 0.3271], ["O", 0.4486, 0.8101, 0.2167], ["O", 0.1996, 0.1048, 0.8396], ["O", 0.8913, 0.9015, 0.8429], ["O", 0.6788, 0.7946, 0.5781], ["O", 0.4757, 0.1973, 0.8041], ["O", 0.41, 0.2483, 0.6384], ["O", 0.5628, 0.2437, 0.7144], ["Si", 0.9555, 0.3248, 0.6687], ["Si", 0.0728, 0.1754, 0.4389], ["O", 0.706, 0.2137, 0.5498], ["Si", 0.411, 0.9097, 0.2491], ["O", 0.9029, 0.7765, 0.491], ["O", 0.3962, 0.3781, 0.8123], ["Si", 0.1866, 0.6986, 0.4359], ["O", 0.8907, 0.6056, 0.2353], ["Si", 0.332, 0.2089, 0.8033], ["O", 0.5778, 0.636, 0.6535], ["O", 0.398, 0.2234, 0.3675], ["O", 0.4982, 0.0517, 0.3813], ["O", 0.7729, 0.1771, 0.3654], ["O", 0.4493, 0.0276, 0.523], ["O", 0.0764, 0.8728, 0.2797], ["O", 0.6512, 0.1119, 0.774], ["O", 0.9425, 0.1722, 0.6782], ["O", 0.6867, 0.9899, 0.6972], ["O", 0.2309, 0.6436, 0.7651], ["O", 0.6066, 0.661, 0.8301], ["O", 0.3262, 0.0201, 0.6887], ["O", 0.4454, 0.4743, 0.3254], ["O", 0.0352, 0.2771, 0.4703], ["Si", 0.7218, 0.7415, 0.6259], ["Si", 0.6344, 0.9693, 0.752], ["O", 0.0629, 0.8857, 0.7199], ["O", 0.1956, 0.691, 0.8602], ["Si", 0.364, 0.0736, 0.3898], ["O", 0.9899, 0.1436, 0.3886], ["Si", 0.748, 0.5341, 0.5702], ["O", 0.3458, 0.5601, 0.5995], ["O", 0.7566, 0.3766, 0.7808], ["O", 0.3559, 0.3945, 0.2116], ["O", 0.2997, 0.49, 0.4746], ["Si", 0.196, 0.0379, 0.7085], ["O", 0.6871, 0.6926, 0.3696], ["O", 0.447, 0.602, 0.7576], ["Si", 0.3021, 0.9632, 0.4932], ["Si", 0.4876, 0.3506, 0.3307], ["O", 0.1651, 0.9559, 0.5206], ["O", 0.2542, 0.5644, 0.308], ["Si", 0.8101, 0.8039, 0.3348], ["O", 0.5589, 0.1295, 0.6312], ["O", 0.3664, 0.6706, 0.682], ["O", 0.0237, 0.024, 0.46], ["O", 0.4447, 0.2786, 0.2776], ["Si", 0.1601, 0.9585, 0.2313], ["O", 0.5467, 0.0647, 0.2537], ["O", 0.2491, 0.4312, 0.3832], ["Si", 0.6172, 0.0894, 0.5124], ["Si", 0.4099, 0.5711, 0.6527], ["O", 0.6688, 0.3893, 0.5983], ["O", 0.7125, 0.9093, 0.7852], ["O", 0.2133, 0.1236, 0.2291], ["Si", 0.9321, 0.7645, 0.2486], ["O", 0.9954, 0.3195, 0.9009], ["O", 0.8685, 0.5478, 0.531], ["Si", 0.4435, 0.5449, 0.8113], ["O", 0.2107, 0.3045, 0.2924], ["O", 0.824, 0.8797, 0.6585], ["O", 0.6617, 0.5608, 0.5267], ["O", 0.8271, 0.3085, 0.637], ["Si", 0.7532, 0.8, 0.8084], ["O", 0.9492, 0.8205, 0.3597], ["Si", 0.1358, 0.4386, 0.4876], ["Si", 0.333, 0.419, 0.4296], ["O", 0.0219, 0.4635, 0.8104], ["Si", 0.0593, 0.9451, 0.8473], ["Si", 0.7695, 0.9543, 0.5589], ["O", 0.9263, 0.9809, 0.5449], ["O", 0.0108, 0.8664, 0.2008], ["O", 0.1013, 0.6911, 0.3298], ["O", 0.6424, 0.4376, 0.3545], ["O", 0.3308, 0.4112, 0.6743], ["O", 0.953, 0.3895, 0.72], ["O", 0.3093, 0.5466, 0.8373], ["O", 0.0996, 0.5434, 0.4588], ["Si", 0.9779, 0.7689, 0.7607], ["O", 0.2753, 0.8089, 0.4778], ["Si", 0.6464, 0.091, 0.4056], ["O", 0.4693, 0.8575, 0.752], ["Si", 0.6499, 0.5471, 0.3963], ["O", 0.6501, 0.1529, 0.4584], ["O", 0.2565, 0.1507, 0.7522], ["O", 0.1564, 0.1193, 0.6687], ["Si", 0.3779, 0.6944, 0.7384], ["Si", 0.6922, 0.2559, 0.6035], ["O", 0.1184, 0.4423, 0.5445], ["O", 0.7591, 0.5582, 0.437], ["O", 0.0707, 0.8383, 0.8091], ["O", 0.3315, 0.0601, 0.4462], ["Si", 0.3055, 0.2765, 0.253], ["O", 0.2868, 0.7106, 0.3899], ["O", 0.2032, 0.2867, 0.5955], ["Si", 0.609, 0.2328, 0.7687], ["O", 0.2302, 0.9568, 0.3608], ["O", 0.6979, 0.9733, 0.4116], ["O", 0.0728, 0.8964, 0.9005], ["O", 0.4985, 0.4849, 0.4227], ["O", 0.7858, 0.0512, 0.6055], ["Si", 0.0861, 0.8063, 0.3633], ["Si", 0.8132, 0.0228, 0.6605], ["O", 0.3626, 0.8323, 0.3006], ["O", 0.8019, 0.7523, 0.2794], ["O", 0.8109, 0.9511, 0.3317], ["Si", 0.273, 0.2651, 0.6439], ["Si", 0.0091, 0.9346, 0.5068], ["O", 0.076, 0.7438, 0.417], ["Si", 0.827, 0.0619, 0.3726], ["Si", 0.4652, 0.1593, 0.6685], ["O", 0.9639, 0.6192, 0.7507], ["O", 0.2428, 0.2506, 0.4377], ["H", 0.374, 0.487, 0.2198], ["H", 0.9401, 0.5962, 0.2085], ["H", 0.5005, 0.8521, 0.1879], ["H", 0.5308, 0.1414, 0.2608], ["H", 0.1374, 0.7327, 0.8556], ["H", 0.9741, 0.3409, 0.8697], ["H", 0.1572, 0.9552, 0.9183], ["H", 0.0727, 0.407, 0.912]]}, "structure_after_r2scan": {"lattice_angstrom": [[11.0, 0.0, 0.0], [-5.5, 9.526, 0.0], [0.0, 0.0, 27.998]], "sites_fractional": [["Mo", 0.1854, 0.5848, 0.0538], ["S", 0.8525, 0.2515, 0.9981], ["S", 0.8526, 0.2517, 0.1097], ["Mo", 0.3537, 0.9181, 0.0541], ["S", 0.0187, 0.5849, 0.9981], ["S", 0.0188, 0.5847, 0.1099], ["Mo", 0.1856, 0.085, 0.0539], ["S", 0.8524, 0.7516, 0.998], ["S", 0.8507, 0.7497, 0.1095], ["Mo", 0.3522, 0.4178, 0.0537], ["S", 0.0185, 0.0849, 0.9983], ["S", 0.0191, 0.0849, 0.1099], ["Mo", 0.5186, 0.751, 0.0538], ["S", 0.185, 0.4179, 0.9979], ["S", 0.1857, 0.4181, 0.1094], ["Mo", 0.5189, 0.2509, 0.0537], ["S", 0.1872, 0.9177, 0.9991], ["S", 0.1865, 0.9185, 0.1093], ["Mo", 0.6853, 0.5845, 0.0535], ["S", 0.3519, 0.2508, 0.9978], ["S", 0.3525, 0.2511, 0.1093], ["Mo", 0.8525, 0.9178, 0.0541], ["S", 0.5187, 0.5847, 0.9979], ["S", 0.5189, 0.5844, 0.1095], ["Mo", 0.686, 0.0852, 0.054], ["S", 0.3525, 0.7513, 0.998], ["S", 0.3519, 0.7505, 0.1096], ["Mo", 0.8523, 0.418, 0.0539], ["S", 0.5195, 0.0844, 0.9981], ["S", 0.5194, 0.085, 0.11], ["Mo", 0.0183, 0.751, 0.0541], ["S", 0.6857, 0.4176, 0.9979], ["S", 0.6852, 0.4179, 0.1095], ["Mo", 0.0188, 0.2513, 0.0539], ["S", 0.686, 0.9182, 0.9983], ["S", 0.6853, 0.9179, 0.1098], ["O", 0.678, 0.0061, 0.5197], ["O", 0.7957, 0.6808, 0.6111], ["O", 0.2889, 0.9423, 0.224], ["Si", 0.1815, 0.6074, 0.8189], ["O", 0.0846, 0.445, 0.6378], ["Si", 0.7964, 0.6333, 0.4921], ["Si", 0.2533, 0.7197, 0.3327], ["O", 0.8137, 0.7676, 0.7699], ["Si", 0.1786, 0.4469, 0.5928], ["Si", 0.9166, 0.4839, 0.7668], ["Si", 0.2851, 0.4647, 0.3256], ["O", 0.4722, 0.8485, 0.2216], ["O", 0.1949, 0.1323, 0.8391], ["O", 0.8827, 0.9309, 0.843], ["O", 0.6741, 0.8184, 0.579], ["O", 0.4702, 0.2237, 0.8037], ["O", 0.4003, 0.2692, 0.6385], ["O", 0.5569, 0.269, 0.7138], ["Si", 0.9472, 0.3477, 0.6695], ["Si", 0.0705, 0.1968, 0.4386], ["O", 0.7016, 0.2368, 0.5505], ["Si", 0.418, 0.9372, 0.2523], ["O", 0.9005, 0.7985, 0.4909], ["O", 0.3908, 0.4044, 0.8129], ["Si", 0.1837, 0.7204, 0.4357], ["O", 0.8872, 0.6216, 0.239], ["Si", 0.3266, 0.2357, 0.8033], ["O", 0.5694, 0.6559, 0.6535], ["O", 0.3986, 0.2462, 0.3674], ["O", 0.4969, 0.0724, 0.3823], ["O", 0.7721, 0.1986, 0.3662], ["O", 0.4473, 0.0497, 0.5228], ["O", 0.0771, 0.8905, 0.2805], ["O", 0.6417, 0.1345, 0.773], ["O", 0.934, 0.1951, 0.6801], ["O", 0.6761, 0.0122, 0.6961], ["O", 0.2217, 0.6621, 0.764], ["O", 0.5993, 0.6886, 0.8307], ["O", 0.3194, 0.0432, 0.6897], ["O", 0.4471, 0.4976, 0.3251], ["O", 0.0316, 0.2991, 0.4689], ["Si", 0.7147, 0.7636, 0.6269], ["Si", 0.6244, 0.9917, 0.751], ["O", 0.0587, 0.9104, 0.7234], ["O", 0.1902, 0.7204, 0.8574], ["Si", 0.3634, 0.0959, 0.3897], ["O", 0.9884, 0.1629, 0.388], ["Si", 0.7423, 0.5573, 0.5708], ["O", 0.3372, 0.5783, 0.5994], ["O", 0.7501, 0.3995, 0.7809], ["O", 0.3552, 0.4022, 0.2069], ["O", 0.2952, 0.5115, 0.4733], ["Si", 0.1899, 0.0616, 0.7099], ["O", 0.6867, 0.7145, 0.3694], ["O", 0.4409, 0.6259, 0.7575], ["Si", 0.2999, 0.9853, 0.4929], ["Si", 0.4886, 0.3735, 0.3306], ["O", 0.1626, 0.9771, 0.5203], ["O", 0.2547, 0.5863, 0.3076], ["Si", 0.8092, 0.8259, 0.3343], ["O", 0.5493, 0.1512, 0.6309], ["O", 0.3588, 0.6916, 0.6814], ["O", 0.0199, 0.0462, 0.4606], ["O", 0.4486, 0.3025, 0.2774], ["Si", 0.1625, 0.9738, 0.2319], ["O", 0.5441, 0.0965, 0.2597], ["O", 0.2474, 0.4495, 0.3815], ["Si", 0.6153, 0.1123, 0.5129], ["Si", 0.4013, 0.5909, 0.6526], ["O", 0.6608, 0.4116, 0.5984], ["O", 0.7048, 0.9336, 0.7838], ["O", 0.216, 0.1388, 0.23], ["Si", 0.9332, 0.783, 0.2491], ["O", 0.0287, 0.2691, 0.882], ["O", 0.8632, 0.5702, 0.532], ["Si", 0.4376, 0.5711, 0.8116], ["O", 0.2153, 0.3276, 0.2901], ["O", 0.8158, 0.9013, 0.6599], ["O", 0.6578, 0.5858, 0.5271], ["O", 0.8169, 0.3293, 0.6383], ["Si", 0.746, 0.827, 0.8088], ["O", 0.9489, 0.8437, 0.3592], ["Si", 0.1316, 0.4601, 0.4868], ["Si", 0.3301, 0.4402, 0.4288], ["O", 0.0152, 0.4838, 0.8114], ["Si", 0.0508, 0.9772, 0.8492], ["Si", 0.7679, 0.9775, 0.5595], ["O", 0.9236, 0.0011, 0.5457], ["O", 0.014, 0.8816, 0.2011], ["O", 0.1015, 0.7118, 0.3299], ["O", 0.6431, 0.4603, 0.3547], ["O", 0.3206, 0.4313, 0.6747], ["O", 0.9478, 0.417, 0.7202], ["O", 0.3017, 0.5704, 0.8374], ["O", 0.0947, 0.5657, 0.4589], ["Si", 0.9722, 0.7942, 0.7643], ["O", 0.2735, 0.8313, 0.4774], ["Si", 0.6456, 0.1122, 0.4061], ["O", 0.4595, 0.8793, 0.7513], ["Si", 0.6482, 0.569, 0.3963], ["O", 0.6504, 0.1756, 0.4588], ["O", 0.2526, 0.1795, 0.7519], ["O", 0.1466, 0.1389, 0.6694], ["Si", 0.3698, 0.7159, 0.7379], ["Si", 0.684, 0.278, 0.604], ["O", 0.1125, 0.4616, 0.5437], ["O", 0.7556, 0.5792, 0.4378], ["O", 0.0609, 0.8635, 0.8134], ["O", 0.3289, 0.0827, 0.446], ["Si", 0.3084, 0.2948, 0.2513], ["O", 0.2844, 0.7291, 0.3905], ["O", 0.1928, 0.3053, 0.5959], ["Si", 0.6023, 0.2574, 0.7683], ["O", 0.2303, 0.9797, 0.3603], ["O", 0.6966, 0.9941, 0.412], ["O", 0.0631, 0.9386, 0.9039], ["O", 0.4959, 0.5063, 0.4222], ["O", 0.7855, 0.0757, 0.6057], ["Si", 0.086, 0.829, 0.3623], ["Si", 0.8066, 0.0457, 0.6612], ["O", 0.3655, 0.855, 0.3028], ["O", 0.8031, 0.7757, 0.2788], ["O", 0.8076, 0.9721, 0.3314], ["Si", 0.2627, 0.2848, 0.6445], ["Si", 0.0066, 0.9563, 0.5071], ["O", 0.0752, 0.7676, 0.4163], ["Si", 0.8249, 0.0823, 0.3727], ["Si", 0.4573, 0.1819, 0.6687], ["O", 0.9598, 0.6449, 0.7545], ["O", 0.2405, 0.272, 0.4376], ["H", 0.3986, 0.5016, 0.2122], ["H", 0.9414, 0.602, 0.2166], ["H", 0.5321, 0.8946, 0.1947], ["H", 0.5221, 0.171, 0.2604], ["H", 0.1324, 0.762, 0.851], ["H", 0.9906, 0.3221, 0.8673], ["H", 0.1514, 0.9952, 0.9197], ["H", 0.1284, 0.3339, 0.8841]]}, "definitions": "The barrier for holes is the channel's valence edge less the insulator's, and that for electrons is the insulator's conduction edge less the channel's. By our own rule, the glass's valence edge passes over one filled level for every 20 anions, which in oxides usually puts it 0.2 to 0.7 eV under the highest, and with nitrogen can put it further. Its conduction edge passes over up to as many empty levels that are spread over fewer than ten atoms.", "notes_on_the_results": {"why_null": "The main method's barriers for electrons are left null, as their mean misses the measurements on this pair by over 1 eV. So are any other method's that miss by as much, and any estimate that is made from them. Those for holes share the same line-up and weren't compared, so they're doubtful too."}, "run_times": ["r²SCAN and HSE06 on the channel in our DFT code, 2 runs (3 to 12 atoms): 8 to 30 s each on 16 vCPUs (AMD EPYC, Intel Xeon).", "melt, quench and vibrations of the glass with PET-MAD, 6 runs (117 atoms): 2,438 to 2,602 s each on 4 vCPUs (AMD EPYC).", "r²SCAN relaxation of the glass in our DFT code, 6 runs (117 atoms): 114 to 294 s each on 16 vCPUs (AMD EPYC, Intel Xeon).", "levels of the glass in our DFT code, once with HSE06 and twice with dielectric-dependent PBE0, 6 runs (117 atoms): 205 to 374 s each on 16 vCPUs (AMD EPYC, Intel Xeon).", "melt and quench of the film with PET-MAD, 16 runs (138 atoms): 1,742 to 2,291 s each on 4 vCPUs (AMD EPYC).", "relaxation of the sheet on the film with PET-MAD and D3, 16 runs (174 atoms): 276 to 835 s each on 4 vCPUs (AMD EPYC).", "r²SCAN+rVV10 relaxation of the stack in our DFT code, 16 runs (174 atoms): 51 to 294 s each on 16 vCPUs (AMD EPYC, Intel Xeon)."]}